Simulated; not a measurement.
{"formula": "LiScS2", "space_group": "R-3m", "property": "Seebeck coefficient against doping and temperature", "of": {"carriers": "electrons"}, "method": {"name": "Boltzmann equation at a constant relaxation time, on r²SCAN's bands with spin–orbit coupling", "program": "The DFT code and BoltzTraP2 26.3.1", "known_error": "In our only tests with gaps over 1 eV in r²SCAN, on three oxides and TiCoSb, whose gaps reach 2.2 eV, it fell short of all 14 measured coefficients, typically by a third."}, "notes": ["BoltzTraP2 interpolated the bands from 325 k-points that symmetry leaves distinct, and misses further points near the edges by about 1 meV.", "Each mass is that of one parabolic band with as many electrons and the same conductivity or Seebeck coefficient.", "The values without an axis are for grains of all orientations side by side.", "While one sign of carrier conducts, the coefficient depends on how the relaxation time changes with energy, and not on its length. The second set of values has scattering in proportion to the density of states, which in doped crystals missed measurements by more, nearly always falling short, and sometimes had the wrong sign.", "The highest power factor is sought among the dopings of 10¹⁷ to 10²¹ per cm³ that give the coefficient the carriers' own sign, and leave the Fermi level within 0.5 eV of the gap.", "Doping only moves the Fermi level in the static crystal's bands, which is crude at 10²¹ per cm³. Phonon drag and polarons are left out, and whether the crystal can be so doped or so heated isn't calculated.", "The remaining notes are on the crystal's structure and ground state.", "The gap in r²SCAN is typically 20 to 30% too narrow, by our tests."], "caution": "Some of these results are doubtful; see the notes after them.", "values": {"net_doping_per_cm3": [1e+18, 1e+19, 1e+20, 1e+21], "seebeck_coefficient_microvolt_per_K": {"300 K": [-555, -358, -172, -50], "600 K": [-647, -449, -256, -96], "900 K": [-703, -505, -309, -136]}, "seebeck_coefficient_with_scattering_by_density_of_states_microvolt_per_K": {"300 K": [-502, -307, -130, -25], "600 K": [-593, -396, -204, -54], "900 K": [-645, -447, -252, -82]}, "seebeck_coefficient_by_axis_microvolt_per_K": {"a": {"300 K": [-556, -359, -173, -52], "600 K": [-649, -451, -258, -100], "900 K": [-707, -509, -314, -141]}, "c": {"300 K": [-552, -355, -170, -46], "600 K": [-641, -443, -249, -85], "900 K": [-690, -492, -295, -115]}}, "conductivity_over_relaxation_time_1e18_per_ohm_m_s": {"300 K": [0.046, 0.46, 4.5, 39], "600 K": [0.043, 0.43, 4.2, 38], "900 K": [0.04, 0.4, 4.0, 36]}, "conductivity_over_relaxation_time_by_axis_1e18_per_ohm_m_s": {"a": {"300 K": [0.051, 0.51, 5.0, 45], "600 K": [0.048, 0.48, 4.8, 44], "900 K": [0.046, 0.46, 4.6, 43]}, "c": {"300 K": [0.035, 0.35, 3.4, 28], "600 K": [0.032, 0.32, 3.1, 26], "900 K": [0.029, 0.28, 2.8, 24]}}, "undoped_seebeck_coefficient_microvolt_per_K": {"900 K": -214}, "undoped_seebeck_coefficient_with_scattering_by_density_of_states_microvolt_per_K": {"900 K": -404}, "undoped_seebeck_coefficient_by_axis_microvolt_per_K": {"a": {"900 K": -226}, "c": {"900 K": -177}}, "undoped_conductivity_over_relaxation_time_1e18_per_ohm_m_s": {"900 K": 0.00015}, "undoped_conductivity_over_relaxation_time_by_axis_1e18_per_ohm_m_s": {"a": {"900 K": 0.00017}, "c": {"900 K": 0.00011}}, "undoped_carriers_of_each_sign_per_cm3": {"900 K": 2300000000000000.0}, "fermi_level_above_the_conduction_band_bottom_eV": {"300 K": [-0.1, -0.04, 0.03, 0.21], "600 K": [-0.26, -0.14, -0.01, 0.19], "900 K": [-0.44, -0.26, -0.08, 0.17]}, "conductivity_mass_in_electron_masses": {"300 K": [0.62, 0.62, 0.63, 0.72], "600 K": [0.66, 0.66, 0.67, 0.74], "900 K": [0.7, 0.7, 0.71, 0.78]}, "seebeck_mass_in_electron_masses": {"300 K": [1.6, 1.6, 1.6, 1.7], "600 K": [1.6, 1.6, 1.7, 1.7], "900 K": [1.7, 1.7, 1.7, 1.8]}, "highest_power_factor_over_relaxation_time_1e10_W_per_m_K2_s": {"300 K": 14, "600 K": 38, "900 K": 67}, "doping_at_that_power_factor_per_cm3": {"300 K": 2e+20, "600 K": 5e+20, "900 K": 1e+21}, "seebeck_coefficient_at_that_power_factor_microvolt_per_K": {"300 K": -135, "600 K": -136, "900 K": -138}, "gap_of_these_bands_eV": 1.84}, "structure": {"cell": {"a": 3.691, "c": 18.228}, "sites": [["Li", "3a", 0, 0, 0], ["Sc", "3b", 0, 0, 0.5], ["S", "6c", 0, 0, 0.2466]], "relaxed_in": "r²SCAN", "starting_structure": "a calculated one from the Materials Project"}, "ground_state": {"method": "r²SCAN", "program": "dft", "energy_above_hull_meV_per_atom": 0, "magnetic_order": "none"}, "notes_on_the_results": {"notes": ["The bands have a gap of 1.84 eV, against a gap of 1.87 eV without spin–orbit coupling.", "Within 0.3 eV of their bottom, the conduction bands have minima at the zone-boundary point k = (0, 0.5, 1) (3 valleys). Here k is in the reciprocal axes of the conventional cell. Valleys with a barrier of under 15 meV between them count as one.", "The undoped values hang on the gap, and the coefficient above all on the assumption that electrons and holes have the same relaxation time. At 900 K they hold only for a perfect crystal, since a real one's defects can outnumber so few carriers. At 900 K the coefficient can be tens of μV/K off, since the sums count no state over 18 kT from the Fermi level. At 300 and 600 K the gap is too wide for the sums to give them."]}, "run_times": {"this_property": ["r²SCAN+SOC single point with band energies (4 atoms, 108 k-points, bands at 58 k-points): 18 s on 4 vCPUs (Intel Xeon).", "r²SCAN+SOC single point with band energies, 2 runs (4 atoms, 108 k-points): 5 s (bands at 160 k-points) and 6 s (bands at 147 k-points) on 16 vCPUs (AMD EPYC).", "BoltzTraP2, band interpolation and Boltzmann transport (4 atoms, 5 bands, 325 irreducible k-points): 6 s on 4 vCPUs (AMD EPYC).", "BoltzTraP2, band interpolation and search for valleys (4 atoms, 5 bands, 325 irreducible k-points): 4 s on 4 vCPUs (AMD EPYC).", "Together these used 4.8 vCPU-minutes."]}}